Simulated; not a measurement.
{"formula": "Mo3Mn", "space_group": "Pm-3n", "property": "altermagnetism and spin splitting", "method": {"name": "r²SCAN", "program": "dft", "known_error": "Its classing of a given order agreed with a second analysis for all 137 antiferromagnets in our tests, so it is as sure as the calculated order and structure."}, "notes": ["In the calculated order, spins are opposed in half of the Mn–Mn pairs at 4.27 Å and in all at 4.93 Å. The real crystal's pattern can be another.", "The remaining notes are on the crystal's structure and ground state.", "r²SCAN can give a metal moments that are too large, or that the real one lacks, and can choose the wrong order."], "structure": {"cell": {"a": 4.932}, "sites": [["Mo", "6c", 0.25, 0, 0.5], ["Mn", "2a", 0, 0, 0]], "relaxed_in": "r²SCAN", "starting_structure": "a calculated one from the Alexandria database"}, "values": {"is_altermagnet": false, "largest_spin_moment_within_a_sphere_μB": 3.13, "best_other_order_less_best_altermagnet_meV_per_magnetic_atom": -46}, "ground_state": {"method": "r²SCAN", "program": "dft", "energy_above_hull_meV_per_atom": 64, "magnetic_order": "antiferromagnetic"}, "notes_on_the_results": {"notes": ["It isn't an altermagnet, since a translation takes one spin's atoms to the other's, which makes the two spins' bands the same at every k-point. Of the orders that were searched, the best altermagnet lies 46 meV per Mn higher. That compares the best order of each sort on the structure and k-points of the search's rougher runs, and so leaves out what each gains by relaxing."]}}